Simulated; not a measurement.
{"formula": "Sc8CTe3Se3", "space_group": "R-3m", "property": "band gap", "method": {"name": "HSE06, without phonons or spin–orbit coupling", "program": "dft", "known_error": "In our tests HSE06 closed several narrow gaps, of up to 0.3 eV, and an optical one of 0.75 eV. A zero can also be false where the real crystal has a lower symmetry."}, "notes": ["The calculation keeps the crystal's symmetry, so it could miss a gap that needs orbitals or charges to order, or atoms to pair."], "structure": {"cell": {"a": 7.783, "c": 20.006}, "sites": [["Sc", "6c", 0, 0, 0.264], ["Sc", "18h", 0.1404, 0.8596, 0.0628], ["C", "3a", 0, 0, 0], ["Te", "9d", 0.5, 0, 0.5], ["Se", "9e", 0.5, 0, 0]], "relaxed_in": "r²SCAN", "starting_structure": "a calculated one from the Alexandria database"}, "values": {"band_gap_eV": 0.0, "band_gap_with_spin_orbit_eV": null}, "ground_state": {"method": "r²SCAN", "program": "dft", "energy_above_hull_meV_per_atom": 80, "band_gap_eV": 0.0, "band_gap_with_spin_orbit_eV": 0.0, "magnetic_order": "none"}, "notes_on_the_results": {"notes": ["HSE06 with spin–orbit coupling wasn't run, since so plain a metal would have no gap with it either."]}, "run_times": {"this_property": ["HSE06 single point with band energies (15 atoms, 50 k-points, bands at 6 k-points): 87 s on 16 vCPUs (Intel Xeon)."]}}